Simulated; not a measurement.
{"formula": "La2Pd5Ga3", "space_group": "Ibam", "property": "optical response and colour of a metal", "method": {"name": "r²SCAN", "program": "dft", "known_error": "In our tests on 21 metals, its reflectance near 633 nm missed the measured one by 4 percentage points in the median, but by 19 to 28 in copper, TiN and AuAl₂, and in an earlier test by 38 in VN."}, "notes": ["The spectrum is that of independent particles, without local fields or spin–orbit coupling. The free electrons' damping isn't calculated, but taken as 0.1 eV. The transitions between bands are smeared by 0.1 eV, and their lifetimes, which would smooth peaks and dips, are left out.", "A reflectance is a flat surface's at normal incidence, and the colour is that of its mirror reflection in daylight. They and ε are means over polarisations. The film is free-standing and has that mean ε, and the sunlight is AM1.5G. The sphere is far smaller than the wavelength, and a value for a range is a mean over photon energy.", "r²SCAN misplaces the f levels of La, so the transitions from or to them are unreliable.", "The lowest plasmon is taken as the first energy at which ε₁ rises through zero with an ε₂ under 2, or under 5 if that zero is sharp. The strongest peak of energy loss can lie far higher. Over 8 eV ε₁ often grazes zero, so the plasmon can be many eV wide, and another zero could have counted. Its energy hasn't been tested against measurement."], "values": {"unscreened_plasma_energy_of_free_electrons_eV": 3.14, "least_unscreened_plasma_energy_over_polarisations_eV": 2.55, "polarisation_of_plasmon_and_onset": "along b", "lowest_plasmon_eV": 12.01, "interband_onset_eV": null, "reflectance_percent": {"450 nm": 51, "550 nm": 51, "633 nm": 56, "650 nm": 57}, "permittivity_at_633_nm": {"ε1": -4.3, "ε2": 16}, "interband_ε2": {"0.5 eV": 89, "0.75 eV": 52, "1 eV": 39, "1.25 eV": 28, "1.5 eV": 22, "2 eV": 15, "3 eV": 10, "5 eV": 6.7}, "plasmonic_quality_−ε1/ε2_at_633_nm": 0.27, "colour_CIELAB": {"L*": 77, "a*": 3, "b*": 2, "C*": 3}, "sunlight_absorbed_by_an_opaque_piece_percent": 39, "daylight_through_a_10_nm_film_percent": 30, "width_of_hyperbolic_range_eV": 0.0, "absorption_of_a_small_sphere_in_water_um2_per_um3": {"400 to 700 nm": 20, "700 to 1350 nm": 5.5}, "mean_interband_ε2_from_800_to_2500_nm": 42}, "structure": {"cell": {"a": 10.822, "b": 11.989, "c": 5.97}, "sites": [["La", "8j", 0.228, 0.1338, 0], ["Pd", "4a", 0, 0, 0.25], ["Pd", "8g", 0, 0.2838, 0.25], ["Pd", "8j", 0.1733, 0.4026, 0], ["Ga", "4b", 0.5, 0, 0.25], ["Ga", "8j", 0.0997, 0.8578, 0]], "relaxed_in": "r²SCAN", "starting_structure": "a calculated one from the Alexandria database"}, "ground_state": {"method": "r²SCAN", "program": "dft", "energy_above_hull_meV_per_atom": 21, "magnetic_order": "none"}, "notes_on_the_results": {"notes": ["The free electrons' plasma energy is 3.14 eV (3.2 along a, 3.6 along b and 2.5 along c). The plasmon is given for light polarised along b, where the crystal conducts best. With the transitions between bands, the lowest plasmon lies at 12.01 eV, where that polarisation's ε₁ rises through zero and ε₂, with the free electrons' part, is 1.4.", "For light polarised along b, the ε₂ of the transitions between bands is already over 1 at 0.3 eV, the lowest energy that is looked at, so no onset is given. A clear window, in which it stays under 1 just above the plasmon, is looked for only where the plasmon lies under 5 eV.", "At 633 nm, depending on the polarisation, it reflects 55% along a, 58% along b and 56% along c, a contrast of 3 points.", "The absorption of a small sphere of it in water has no strong, clear peak between 0.5 and 5 eV, but rises to 76 μm² per μm³ by 5 eV. The sphere's plasmon needs ε₁ near −3.5 and a small ε₂.", "From 3.02 eV to 3.69 eV, ε₁ is negative for one polarisation and positive for another, and that is the widest of several such stretches. But to count as hyperbolic it has to be larger in size than ε₂ in both, and no such range is 0.05 eV wide. Within that stretch it comes nearest at 3.36 eV, where ε is 0.82 + 10i along a, −2.2 + 10i along b and −1.9 + 8.8i along c."]}, "run_times": {"this_property": ["r²SCAN single point with independent-particle optics (20 atoms, 160 k-points, 80-point k-mesh for the optics, 362 bands, k·p interpolation between the k-points): 72 s on 16 vCPUs (AMD EPYC)."]}}